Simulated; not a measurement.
{"formula": "La5Ru2Ge", "space_group": "I4/mcm", "property": "optical response and colour of a metal", "method": {"name": "r²SCAN", "program": "dft", "known_error": "In our tests on 21 metals, its reflectance near 633 nm missed the measured one by 4 percentage points in the median, but by 19 to 28 in copper, TiN and AuAl₂, and in an earlier test by 38 in VN."}, "notes": ["The spectrum is that of independent particles, without local fields or spin–orbit coupling. The free electrons' damping isn't calculated, but taken as 0.1 eV. The transitions between bands are smeared by 0.1 eV, and their lifetimes, which would smooth peaks and dips, are left out.", "A reflectance is a flat surface's at normal incidence, and the colour is that of its mirror reflection in daylight. They and ε are means over polarisations. The film is free-standing and has that mean ε, and the sunlight is AM1.5G. The sphere is far smaller than the wavelength, and a value for a range is a mean over photon energy.", "r²SCAN misplaces the f levels of La, so the transitions from or to them are unreliable.", "The lowest plasmon is taken as the first energy at which ε₁ rises through zero with an ε₂ under 2, or under 5 if that zero is sharp. The strongest peak of energy loss can lie far higher. Over 8 eV ε₁ often grazes zero, so the plasmon can be many eV wide, and another zero could have counted. Its energy hasn't been tested against measurement."], "values": {"unscreened_plasma_energy_of_free_electrons_eV": 2.34, "least_unscreened_plasma_energy_over_polarisations_eV": 2.22, "polarisation_of_plasmon_and_onset": "none, as they are those of the mean ε", "lowest_plasmon_eV": 11.3, "interband_onset_eV": null, "reflectance_percent": {"450 nm": 57, "550 nm": 59, "633 nm": 58, "650 nm": 58}, "permittivity_at_633_nm": {"ε1": 0.99, "ε2": 27}, "interband_ε2": {"0.5 eV": 61, "0.75 eV": 36, "1 eV": 42, "1.25 eV": 36, "1.5 eV": 33, "2 eV": 27, "3 eV": 17, "5 eV": 6.2}, "colour_CIELAB": {"L*": 81, "a*": -2, "b*": 2, "C*": 2}, "sunlight_absorbed_by_an_opaque_piece_percent": 40, "daylight_through_a_10_nm_film_percent": 17, "width_of_hyperbolic_range_eV": 0.0, "absorption_of_a_small_sphere_in_water_um2_per_um3": {"400 to 700 nm": 12, "700 to 1350 nm": 3.8}, "mean_interband_ε2_from_800_to_2500_nm": 39}, "structure": {"cell": {"a": 7.936, "c": 13.715}, "sites": [["La", "4c", 0, 0, 0], ["La", "16l", 0.1648, 0.6648, 0.1375], ["Ru", "8h", 0.3576, 0.8576, 0], ["Ge", "4a", 0, 0, 0.25]], "relaxed_in": "r²SCAN", "starting_structure": "a calculated one from the Alexandria database"}, "ground_state": {"method": "r²SCAN", "program": "dft", "energy_above_hull_meV_per_atom": 40, "magnetic_order": "none"}, "notes_on_the_results": {"notes": ["The free electrons' plasma energy is 2.34 eV (2.4 across c and 2.2 along c). The mean ε₁ first rises through zero at 0.68 eV, but with an ε₂ of 39 that is too damped to count as a plasmon. The lowest zero that is sharp, or has little loss, is the plasmon at 11.30 eV.", "The mean ε₂ of the transitions between bands is already over 1 at 0.3 eV, the lowest energy that is looked at, so no onset is given. A clear window, in which it stays under 1 just above the plasmon, is looked for only where the plasmon lies under 5 eV.", "At 633 nm, by axis, ε is −0.99 + 26i across c and 4.9 + 28i along c. Depending on the polarisation, it reflects 59% across c and 56% along c, a contrast of 2 points by the unrounded values.", "The absorption of a small sphere of it in water has no strong, clear peak between 0.5 and 5 eV, but rises to 84 μm² per μm³ by 5 eV. The sphere's plasmon needs ε₁ near −3.5 and a small ε₂.", "From 1.55 eV to 2.25 eV, ε₁ is negative for one polarisation and positive for another. But to count as hyperbolic it has to be larger in size than ε₂ in both, and no such range is 0.05 eV wide. Within that stretch it comes nearest at 1.72 eV, where ε is −4.3 + 30i across c and 8.1 + 31i along c."]}, "run_times": {"this_property": ["r²SCAN single point with independent-particle optics (16 atoms, 144 k-points, 36-point k-mesh for the optics, 361 bands, k·p interpolation between the k-points): 3.7 min on 4 vCPUs (Intel Xeon)."]}}